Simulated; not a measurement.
{"formula": "Mo3Fe8Ir", "space_group": "P3m1", "property": "relaxed structure and formation energy", "method": {"name": "r²SCAN", "program": "dft", "known_error": "On magnetic metals in our tests, it missed measured formation enthalpies by 0.08 eV per atom and volumes by 2% on average. Its competing phases and elements may have used any of our builds. Put on one zero, their energies agreed within 0.13 meV per atom in nine of ten, but about one magnetic run in fifty ended in another state."}, "notes": ["A learned potential took the relaxation's first steps, and DFT finished it. No distortion of lower symmetry was looked for, except any that an order of spins or orbitals brings, so the crystal may be unstable against one.", "The values with spin–orbit coupling rest on a further run, with no atom moved and the spins started along c. All the others leave it out.", "The hull is built from a list of measured and predicted phases of these elements, in the same method. Most of those were relaxed by a learned potential and then loosely by DFT, which in a few left the potential's cell as it was.", "In our tests the cohesive energies of 22 transition metals missed by 0.4 eV per atom on average, and a compound carries its elements' errors in proportion.", "The states at the Fermi level are averaged over about 0.1 eV.", "A label such as Mo1 counts that element's sites, in the structure's order.", "The formation energy is relative to bcc Mo, ferromagnetic bcc Fe and fcc Ir.", "Our list of phases has no other structure of this formula, so none was compared.", "r²SCAN puts the magnetic metals Cr, Fe and Co too low in energy beside many of their compounds, so one that has been made can seem unstable, most of all where that element is among its competing phases. In our tests, the formation energies of CoSb, Co₂P, Zr₂Co, HfCo₂, FeGe, FeSi and Cr₃Si lay about 0.1 to 0.2 eV per atom above measured ones, but those of Pt's alloys with Cr or Fe (CrPt₃, FePt, FePt₃ and Fe₃Pt) lay about as far below.", "r²SCAN can give a metal moments that are too large, or that the real one lacks, and can choose the wrong order."], "structure": {"cell": {"a": 4.793, "c": 7.729}, "sites": [["Mo", "1a", 0, 0, 0], ["Mo", "1a", 0, 0, 0.3732], ["Mo", "1b", "1/3", "2/3", 0.4945], ["Fe", "1c", "2/3", "1/3", 0.4338], ["Fe", "1c", "2/3", "1/3", 0.9345], ["Fe", "3d", 0.4972, 0.5028, 0.1822], ["Fe", "3d", 0.8361, 0.1639, 0.6868], ["Ir", "1b", "1/3", "2/3", 0.8726]], "relaxed_in": "r²SCAN", "before_relaxation": {"source": "a calculated one from the Alexandria database", "space_group": "P3m1", "cell": {"a": 4.673, "c": 7.713}, "sites": [["Mo", "1a", 0, 0, 0], ["Mo", "1a", 0, 0, 0.3714], ["Mo", "1b", "1/3", "2/3", 0.5079], ["Fe", "1c", "2/3", "1/3", 0.4346], ["Fe", "1c", "2/3", "1/3", 0.9371], ["Fe", "3d", 0.4968, 0.5032, 0.1869], ["Fe", "3d", 0.8358, 0.1642, 0.6871], ["Ir", "1b", "1/3", "2/3", 0.8743]]}}, "values": {"formation_energy_eV_per_atom": 0.101, "energy_above_hull_meV_per_atom": 164, "cohesive_energy_eV_per_atom": 5.01, "band_gap_eV": 0.0, "states_at_fermi_level_per_eV_per_atom": 0.92, "unenhanced_sommerfeld_coefficient_mJ_per_K2_per_mol_of_atoms": 2.16, "density_g_per_cm3": 10.01, "volume_Å3_per_atom": 12.82, "magnetic_order": "ferrimagnetic", "kind_of_order_is_decided_in_this_method": true, "net_moment_μB_per_formula_unit": 20.31, "formation_energy_with_spin_orbit_eV_per_atom": 0.098, "band_gap_with_spin_orbit_eV": 0.0, "states_at_fermi_level_with_spin_orbit_per_eV_per_atom": 0.93, "dimensions_of_bonding": 3, "is_polar": true, "nearest_neighbours_Å": {"Fe–Fe": 2.36, "Fe–Ir": 2.75, "Mo–Fe": 2.77}, "neighbours": {"Mo1": "12 Fe (9 at 2.78 and 3 at 2.81 Å), 1 Mo at 2.88 Å and 3 Ir at 2.94 Å", "Mo2": "12 Fe (3 at 2.78 and 9 at 2.81 Å) and 4 Mo (1 at 2.88 and 3 at 2.92 Å)", "Mo3": "12 Fe (3 at 2.77, 3 at 2.81 and 6 at 2.82 Å), 3 Mo at 2.92 Å and 1 Ir at 2.92 Å", "Fe1": "6 Fe (3 at 2.40 and 3 at 2.41 Å) and 6 Mo at 2.81 Å [icosahedron]", "Fe2": "6 Fe at 2.38 Å, 3 Ir at 2.81 Å and 3 Mo at 2.81 Å [icosahedron]", "Fe3": "6 Fe at 2.36 to 2.44 Å, 1 Ir at 2.75 Å and 5 Mo (1 at 2.77, 2 at 2.78 and 2 at 2.81 Å) [icosahedron]", "Fe4": "6 Fe at 2.36 to 2.44 Å, 4 Mo (2 at 2.78 and 2 at 2.82 Å) and 2 Ir at 2.79 Å [icosahedron]", "Ir": "12 Fe (3 at 2.75, 6 at 2.79 and 3 at 2.81 Å) and 4 Mo (1 at 2.92 and 3 at 2.94 Å)"}, "lowest_mixture_of_other_formulas": [{"formula": "Fe7Ir", "space_group": "Im-3m", "share_of_atoms": 0.583, "formation_energy_eV_per_atom": -0.096, "structure_is_by_analogy": true}, {"formula": "Mo", "share_of_atoms": 0.25}, {"formula": "Fe15Ir", "space_group": "Pm-3m", "share_of_atoms": 0.167, "formation_energy_eV_per_atom": -0.048, "structure_is_by_analogy": true}], "energy_above_that_mixture_meV_per_atom": 164}, "run_times": {"relaxation_and_ground_state": ["The learned potential PET-OMat, first guess at the structure, which DFT may not use (12 atoms): 10 s on 4 vCPUs (AMD EPYC).", "r²SCAN single point (12 atoms, 75 k-points, spin-polarised): 50 s on 4 vCPUs (AMD EPYC).", "r²SCAN single point, 2 runs (24 atoms, 192 k-points, spin-polarised, light settings): 43 to 70 s each on 16 vCPUs.", "r²SCAN relaxation, 5 runs (spin-polarised): from 21 s (12 atoms, 288 k-points, 7 steps) to 51 s (24 atoms, 144 k-points, 7 steps) on 16 vCPUs (AMD EPYC), summing to 3.0 min.", "r²SCAN single point, 10 runs (12 atoms, 320 k-points, light settings): from 16 s to 31 s (spin-polarised) on 4 vCPUs (AMD EPYC), summing to 4.4 min.", "r²SCAN single point, 12 runs (spin-polarised): from 14 s (12 atoms, 384 k-points, light settings) to 53 s (24 atoms, 432 k-points) on 16 vCPUs (AMD EPYC), summing to 5.2 min.", "r²SCAN single point with band energies (12 atoms, 864 k-points, bands at 190 k-points, spin-polarised): 54 s on 16 vCPUs (AMD EPYC).", "r²SCAN single point with density of states (12 atoms, 144 k-points, 1,152-point k-mesh for the density of states, spin-polarised): 22 s on 16 vCPUs (AMD EPYC).", "r²SCAN+SOC single point with density of states (12 atoms, 144 k-points, 1,152-point k-mesh for the density of states): 55 s on 16 vCPUs (AMD EPYC).", "Together these used 3.7 vCPU-hours."]}}